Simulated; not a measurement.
{"formula": "V6PdGa", "space_group": "Pm-3", "property": "electric field gradients and quadrupole couplings", "method": {"name": "r²SCAN", "program": "our DFT code", "known_error": "In our tests on 74 crystals, none a known magnet or with a U, 83 quadrupole couplings lay typically 10% from the measured ones, but small ones can be far off, and in four salts with nearly degenerate d orbitals Fe's Mössbauer splittings were mostly 1.6 to 3 times too large."}, "notes": ["The gradients are for atoms at rest. Vzz is the tensor's principal value of largest size. A coupling is the size of eQVzz/h, for the isotope's tabulated quadrupole moment Q (Stone, IAEA, INDC(NDS)-0833, 2021).", "The gradient at Pd is what is left of large parts that cancel. In our repeats of gradients over 0.3 × 10²¹ V/m² that passed our other checks, our DFT code's and VASP's sizes differed by over a quarter at 3 of 36 sites of Pd and 12 of 55 of Pt.", "The gradients are those of the magnetic state, whose order, uneven filling of the orbitals or slight distortion can give a site a gradient or an asymmetry that the structure's symmetry forbids. Where it makes a site's atoms differ, the largest is given. An NQR line leaves out the hyperfine field of that order, which would split it.", "The remaining notes are on the crystal's structure and ground state.", "r²SCAN can give a metal moments that are too large, or that the real one lacks, and can choose the wrong order."], "caution": "Some of these results are doubtful; see the notes after them.", "values": {"sites": {"V": {"Vzz_1e21_V_per_m2": -1.63, "asymmetry": 0.13, "Vzz_axis": "along ⟨100⟩", "isotope": "51V", "quadrupole_coupling_size_MHz": 2.04, "highest_NQR_line_MHz": 0.437}, "Pd": {"Vzz_1e21_V_per_m2": 0.8, "asymmetry": 0.0, "isotope": "105Pd", "quadrupole_coupling_size_MHz": 12.8, "highest_NQR_line_MHz": 3.84}, "Ga": {"Vzz_1e21_V_per_m2": 0.28, "asymmetry": 0.0, "isotope": "69Ga", "quadrupole_coupling_size_MHz": 1.18, "highest_NQR_line_MHz": 0.589}}}, "structure": {"cell": {"a": 4.794}, "sites": [["V", "6f", 0.2494, 0, 0.5], ["Pd", "1a", 0, 0, 0], ["Ga", "1b", 0.5, 0.5, 0.5]], "relaxed_in": "r²SCAN", "starting_structure": "a calculated one, made by putting other elements into a structure from the Materials Project or the Crystallography Open Database and relaxing it with the learned potential PET-OMat"}, "ground_state": {"method": "r²SCAN", "program": "our DFT code", "energy_above_hull_meV_per_atom": 21, "magnetic_order": "antiferromagnetic"}, "notes_on_the_results": {"notes": ["Among the atoms of V, Vzz lies along 3 different directions.", "By Löwdin's projections, V's d orbitals hold 3.98 electrons, and dxy + dx²−y² − (dxz + dyz)/2 − dz² is +0.16, with z along the axis of Vzz. These counts move charge from anions to cations, so they compare only between sites with like neighbours, and to about 0.03 electron. A positive imbalance makes Vzz more positive, but uneven p orbitals, which aren't counted, often outweigh it.", "At Pd and Ga, a coarser mesh of k-points may change the gradient by up to a quarter, or by 0.04 × 10²¹ V/m² where it is small.", "The remaining notes are on the crystal's structure and ground state.", "In its magnetic order, a distortion strains the crystal by up to 0.6% and shifts atoms by up to 0.01 Å, which is averaged out in the structure that is given."]}, "run_times": {"this_property": ["Our DFT code, r²SCAN single point with electric field gradients, 2 runs (8 atoms, spin-polarised): 2.0 min (2,000 k-points) and 3.8 min (3,456 k-points) on 16 vCPUs (AMD EPYC).", "Our DFT code, r²SCAN single point (8 atoms, 864 k-points, spin-polarised): 74 s on 16 vCPUs (AMD EPYC).", "Together these used 1.9 vCPU-hours."]}}